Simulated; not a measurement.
{"material": "amorphous B₀.₅Ti₀.₅O₁.₀₇N₀.₄₆ on SiGe₃", "family": "amorphous insulators on silicon, germanium and other cubic channels", "design": {"channel": "SiGe3", "host": "B", "guest": "Ti", "share": 0.5, "nitrogen": 0.3}, "what": "one cell of amorphous B₀.₅Ti₀.₅O₁.₀₇N₀.₄₆", "formula": "Ti24B24N22O51", "method": "Quenched from the melt with the learned potential PET-MAD, which also gave the vibrations, and relaxed with its cell in r²SCAN (our DFT code). The gap with vibrations is from one snapshot, so its difference from the gap at rest is noisy. A gap is at Γ. It passes over one filled level for every 20 anions, and up to as many empty ones that are spread over fewer than ten atoms. The optical permittivity is from r²SCAN in VASP.", "check_against_measurements": {"summary": "This method failed its check, against internal photoemission from one group on 12 channels and photoemission from seven groups on silicon. Between channels, a change in the insulator's conduction edge over the channel's valence edge was 0.68 eV off (root mean square), where 0.5 was allowed and predicting no change gives 0.70. A change of insulator was 0.69 eV off for electrons, against 0.64, and 0.87 for holes, against 0.92. Without silica, both were about twice as far off as predicting no change. Against internal photoemission, the conduction edges of insulators other than silica lay 0.5 eV too low on silicon, on average, and 0.5 eV too high on germanium. Barriers for holes were 0.7 eV too high on average, and Al₂O₃'s and HfO₂'s on silicon 0.9 to 2.3 eV too high. Nine of the alloy channels weren't compared, SiGe among them. The channel's gap, which the barrier for electrons subtracts, is unchecked, as are the density, the permittivity and the bonds.", "properties": {}}, "caveats": ["By our own rule, a cell is partly crystallised if its cations' strongest Bragg peak is over half a perfect crystal's. Glassy ones have 0.15 to 0.4 of it, and some lie between.", "The hybrid's gaps of these glasses can miss those of real films by about 2 eV either way. Silica's is 9.9 eV against a measured 8.9 (Afanas'ev and Stesmans, 2000)."], "quench_ps": 14.7, "partly_crystallised": false, "density_g_cm3": 2.766, "optical_permittivity_zz": 4.257, "gap_ev": {"r2scan": 2.531, "hse06": 3.527, "dielectric_dependent_pbe0": 4.154, "dielectric_dependent_pbe0_with_vibrations": 4.166}, "cations": {"B": {"anions_around": 3.083, "median_bond_angstrom": 1.418}, "Ti": {"anions_around": 5.167, "median_bond_angstrom": 1.945}}, "largest_force_left_ev_angstrom": 0.038, "structure_from_learned_potential": {"lattice_angstrom": [[11.476, 0.0, 0.0], [0.0, 11.476, 0.0], [0.0, 0.0, 11.476]], "sites_fractional": [["O", 0.292, 0.9998, 0.9235], ["Ti", 0.9733, 0.8459, 0.8673], ["O", 0.903, 0.7488, 0.9758], ["Ti", 0.606, 0.1686, 0.8943], ["Ti", 0.0601, 0.7339, 0.6509], ["B", 0.2434, 0.7389, 0.4938], ["B", 0.7568, 0.5829, 0.799], ["O", 0.803, 0.518, 0.7104], ["O", 0.3, 0.2424, 0.0229], ["N", 0.2035, 0.785, 0.3856], ["Ti", 0.0173, 0.6962, 0.0775], ["B", 0.243, 0.1499, 0.6595], ["Ti", 0.3886, 0.6025, 0.6263], ["Ti", 0.7664, 0.1422, 0.1694], ["O", 0.3522, 0.5985, 0.7863], ["O", 0.6241, 0.8064, 0.4163], ["B", 0.9847, 0.3164, 0.9084], ["N", 0.0419, 0.8871, 0.5409], ["B", 0.1575, 0.5561, 0.478], ["O", 0.0434, 0.7785, 0.2166], ["O", 0.0536, 0.5603, 0.9543], ["B", 0.7157, 0.5965, 0.2076], ["B", 0.7574, 0.4823, 0.3978], ["O", 0.717, 0.9406, 0.2175], ["B", 0.783, 0.7777, 0.719], ["O", 0.4907, 0.4909, 0.592], ["B", 0.4073, 0.6663, 0.8718], ["Ti", 0.8573, 0.1263, 0.7762], ["N", 0.2448, 0.9428, 0.2071], ["N", 0.4687, 0.2033, 0.8022], ["O", 0.8419, 0.9253, 0.4239], ["O", 0.8961, 0.7189, 0.4004], ["B", 0.9344, 0.6152, 0.4497], ["N", 0.4572, 0.9314, 0.1566], ["O", 0.5192, 0.6439, 0.9044], ["O", 0.1821, 0.6471, 0.1194], ["O", 0.7, 0.881, 0.9642], ["B", 0.3024, 0.2122, 0.1378], ["N", 0.2291, 0.0177, 0.6193], ["O", 0.8566, 0.2407, 0.4689], ["N", 0.2218, 0.1882, 0.7831], ["O", 0.3808, 0.7369, 0.1898], ["B", 0.1985, 0.9047, 0.6599], ["B", 0.4617, 0.2165, 0.6794], ["Ti", 0.228, 0.7757, 0.2242], ["Ti", 0.1006, 0.0506, 0.5059], ["O", 0.4915, 0.121, 0.3871], ["Ti", 0.6047, 0.9653, 0.0848], ["O", 0.4861, 0.7228, 0.6137], ["O", 0.9378, 0.5578, 0.1162], ["O", 0.2383, 0.4026, 0.7479], ["O", 0.7039, 0.5203, 0.2997], ["Ti", 0.1837, 0.5184, 0.8505], ["O", 0.2492, 0.0533, 0.394], ["Ti", 0.0759, 0.3165, 0.4872], ["B", 0.3557, 0.997, 0.176], ["Ti", 0.8841, 0.9222, 0.5751], ["N", 0.8182, 0.2598, 0.6733], ["N", 0.88, 0.9726, 0.8746], ["O", 0.098, 0.3518, 0.8721], ["O", 0.5167, 0.07, 0.9803], ["O", 0.7656, 0.3009, 0.1507], ["O", 0.1021, 0.8271, 0.9866], ["Ti", 0.2911, 0.4032, 0.3109], ["B", 0.7442, 0.2671, 0.4294], ["O", 0.2522, 0.2789, 0.2245], ["O", 0.3079, 0.5049, 0.1929], ["O", 0.7278, 0.8576, 0.642], ["N", 0.1328, 0.8672, 0.7621], ["O", 0.0457, 0.1829, 0.3854], ["O", 0.3601, 0.1151, 0.1707], ["Ti", 0.2286, 0.8623, 0.8995], ["O", 0.7012, 0.0998, 0.7883], ["N", 0.6992, 0.3812, 0.4595], ["N", 0.7466, 0.074, 0.0238], ["Ti", 0.8415, 0.4108, 0.6022], ["B", 0.1861, 0.3063, 0.7957], ["O", 0.566, 0.7774, 0.0866], ["O", 0.9138, 0.1127, 0.2358], ["B", 0.7793, 0.9729, 0.9525], ["N", 0.9182, 0.3933, 0.979], ["O", 0.7348, 0.5399, 0.9075], ["N", 0.7215, 0.7028, 0.794], ["O", 0.6807, 0.5586, 0.0995], ["O", 0.2743, 0.517, 0.9866], ["B", 0.9708, 0.4989, 0.0164], ["B", 0.1906, 0.9931, 0.3066], ["O", 0.5989, 0.1227, 0.2031], ["Ti", 0.7503, 0.8306, 0.3204], ["B", 0.5846, 0.1404, 0.3188], ["B", 0.8625, 0.1906, 0.5821], ["B", 0.4643, 0.808, 0.1446], ["N", 0.0643, 0.9873, 0.3343], ["N", 0.2692, 0.6147, 0.5071], ["N", 0.9099, 0.7821, 0.7057], ["Ti", 0.6577, 0.6901, 0.9629], ["B", 0.0002, 0.0977, 0.3106], ["O", 0.9478, 0.2106, 0.8736], ["N", 0.8612, 0.515, 0.4554], ["Ti", 0.7506, 0.4053, 0.0288], ["N", 0.1631, 0.4402, 0.423], ["N", 0.9207, 0.0808, 0.6086], ["O", 0.5537, 0.2598, 0.6131], ["O", 0.2419, 0.799, 0.6007], ["O", 0.1176, 0.6232, 0.7488], ["B", 0.2567, 0.5545, 0.0969], ["Ti", 0.3839, 0.0676, 0.4969], ["O", 0.7544, 0.7067, 0.2193], ["O", 0.4807, 0.9562, 0.5584], ["O", 0.6593, 0.3146, 0.9453], ["Ti", 0.5338, 0.3702, 0.5045], ["O", 0.0022, 0.3886, 0.6021], ["O", 0.4275, 0.373, 0.3861], ["Ti", 0.3422, 0.1486, 0.8988], ["Ti", 0.5791, 0.8373, 0.5618], ["Ti", 0.0335, 0.8189, 0.3822], ["O", 0.1533, 0.2047, 0.5758], ["O", 0.3475, 0.7578, 0.9153], ["O", 0.6906, 0.1809, 0.3694], ["N", 0.3622, 0.1822, 0.6089], ["N", 0.0526, 0.6275, 0.5019]]}, "structure_after_r2scan": {"lattice_angstrom": [[11.427, 0.122, 0.005], [0.122, 11.726, -0.192], [0.005, -0.192, 11.351]], "sites_fractional": [["O", 0.3147, 0.9891, 0.9066], ["Ti", 0.9768, 0.8515, 0.8546], ["O", 0.91, 0.7591, 0.9642], ["Ti", 0.6033, 0.1816, 0.8919], ["Ti", 0.0712, 0.7159, 0.6481], ["B", 0.2412, 0.7342, 0.4835], ["B", 0.7667, 0.5859, 0.8174], ["O", 0.8175, 0.5022, 0.7485], ["O", 0.2989, 0.2338, 0.0247], ["N", 0.1989, 0.7823, 0.3776], ["Ti", 0.0232, 0.7101, 0.0676], ["B", 0.2385, 0.1411, 0.6658], ["Ti", 0.399, 0.6079, 0.6091], ["Ti", 0.7761, 0.1452, 0.161], ["O", 0.357, 0.5881, 0.767], ["O", 0.6253, 0.8272, 0.4167], ["B", 0.9813, 0.3253, 0.9216], ["N", 0.0576, 0.8879, 0.5443], ["B", 0.1639, 0.5519, 0.4726], ["O", 0.0455, 0.7981, 0.2077], ["O", 0.0551, 0.5634, 0.9535], ["B", 0.685, 0.561, 0.241], ["B", 0.7575, 0.4732, 0.4278], ["O", 0.7279, 0.9004, 0.2009], ["B", 0.7915, 0.7699, 0.7082], ["O", 0.5105, 0.5072, 0.5665], ["B", 0.4015, 0.6645, 0.851], ["Ti", 0.8663, 0.1366, 0.7758], ["N", 0.2505, 0.9528, 0.2126], ["N", 0.4671, 0.206, 0.8009], ["O", 0.8619, 0.9007, 0.4207], ["O", 0.9087, 0.7048, 0.3779], ["B", 0.9379, 0.6121, 0.4465], ["N", 0.4621, 0.9387, 0.1499], ["O", 0.5173, 0.664, 0.8767], ["O", 0.19, 0.6635, 0.108], ["O", 0.6954, 0.8895, 0.9403], ["B", 0.3022, 0.2124, 0.1414], ["N", 0.2221, 0.0134, 0.6183], ["O", 0.7871, 0.1635, 0.4674], ["N", 0.2197, 0.1802, 0.7928], ["O", 0.3897, 0.7492, 0.1872], ["B", 0.1692, 0.9, 0.6343], ["B", 0.4526, 0.2242, 0.6783], ["Ti", 0.235, 0.7874, 0.2193], ["Ti", 0.0937, 0.056, 0.5133], ["O", 0.4882, 0.0932, 0.3888], ["Ti", 0.6148, 0.9645, 0.0864], ["O", 0.4854, 0.7325, 0.6079], ["O", 0.9413, 0.5841, 0.1179], ["O", 0.2405, 0.387, 0.7576], ["O", 0.6765, 0.4997, 0.3442], ["Ti", 0.1849, 0.5099, 0.8521], ["O", 0.2431, 0.0676, 0.4], ["Ti", 0.0891, 0.316, 0.4958], ["B", 0.3602, 0.0048, 0.1798], ["Ti", 0.8919, 0.9127, 0.5778], ["N", 0.8553, 0.2564, 0.6538], ["N", 0.8789, 0.9764, 0.8537], ["O", 0.0958, 0.3504, 0.8809], ["O", 0.5259, 0.0863, 0.9857], ["O", 0.771, 0.2948, 0.147], ["O", 0.1048, 0.8435, 0.9804], ["Ti", 0.2912, 0.41, 0.306], ["B", 0.7201, 0.2567, 0.444], ["O", 0.2483, 0.2846, 0.2236], ["O", 0.299, 0.5175, 0.1946], ["O", 0.734, 0.8536, 0.6404], ["N", 0.1273, 0.8635, 0.7541], ["O", 0.023, 0.1917, 0.401], ["O", 0.3641, 0.1208, 0.1793], ["Ti", 0.2287, 0.8649, 0.8865], ["O", 0.7106, 0.124, 0.7838], ["N", 0.7287, 0.3703, 0.494], ["N", 0.755, 0.0653, 0.022], ["Ti", 0.8559, 0.4148, 0.6187], ["B", 0.1854, 0.2975, 0.8069], ["O", 0.5683, 0.7831, 0.0732], ["O", 0.9151, 0.1149, 0.2351], ["B", 0.7805, 0.9754, 0.9354], ["N", 0.9181, 0.408, 0.9918], ["O", 0.7335, 0.5709, 0.9337], ["N", 0.7315, 0.698, 0.7811], ["O", 0.6643, 0.5042, 0.1385], ["O", 0.2804, 0.5191, 0.9837], ["B", 0.9704, 0.5136, 0.0219], ["B", 0.1897, 0.0057, 0.3103], ["O", 0.6272, 0.1001, 0.2253], ["Ti", 0.7514, 0.8071, 0.3172], ["B", 0.5741, 0.1382, 0.3277], ["B", 0.8559, 0.1669, 0.5685], ["B", 0.4693, 0.8175, 0.1377], ["N", 0.0628, 0.9987, 0.3386], ["N", 0.2744, 0.6129, 0.492], ["N", 0.9182, 0.7753, 0.6948], ["Ti", 0.6513, 0.718, 0.936], ["B", 0.9951, 0.1044, 0.3183], ["O", 0.9371, 0.2223, 0.8897], ["N", 0.8596, 0.5231, 0.4735], ["Ti", 0.7466, 0.4067, 0.0373], ["N", 0.1697, 0.4346, 0.4243], ["N", 0.9255, 0.0683, 0.6048], ["O", 0.5314, 0.2819, 0.6105], ["O", 0.2395, 0.792, 0.5928], ["O", 0.1231, 0.6137, 0.7474], ["B", 0.2591, 0.5647, 0.0937], ["Ti", 0.3782, 0.0585, 0.5061], ["O", 0.7106, 0.6726, 0.2466], ["O", 0.4859, 0.9637, 0.5811], ["O", 0.6565, 0.3245, 0.9417], ["Ti", 0.5429, 0.3744, 0.4894], ["O", 0.0172, 0.4031, 0.6007], ["O", 0.4254, 0.3757, 0.3803], ["Ti", 0.3468, 0.1401, 0.9], ["Ti", 0.5809, 0.8447, 0.5663], ["Ti", 0.0277, 0.828, 0.3715], ["O", 0.1476, 0.2015, 0.5898], ["O", 0.3279, 0.7435, 0.9012], ["O", 0.6222, 0.2427, 0.3741], ["N", 0.3568, 0.1758, 0.6125], ["N", 0.0572, 0.6205, 0.4992]]}, "run_times": ["r²SCAN and HSE06 on the channel's crystal in our DFT code (8 atoms): 227 s on 16 vCPUs (AMD EPYC).", "melt, quench and vibrations of the glass with PET-MAD, 6 runs (121 atoms): 1,497 to 3,290 s each on 4 vCPUs (AMD EPYC, Intel Xeon).", "r²SCAN relaxation of the glass in our DFT code, 6 runs (121 atoms): 333 to 640 s each on 16 vCPUs (AMD EPYC, Intel Xeon).", "levels of the glass in our DFT code, once with HSE06 and twice with dielectric-dependent PBE0, 6 runs (121 atoms): 340 to 1,457 s each on 16 vCPUs (AMD EPYC, Intel Xeon).", "melt and quench of the insulator on the channel with PET-MAD, 10 runs (248 atoms): 728 to 1,962 s each on 16 vCPUs (AMD EPYC, Intel Xeon).", "r²SCAN relaxation of the stack in our DFT code, 10 runs (248 atoms): 238 to 634 s each on 16 vCPUs (AMD EPYC, Intel Xeon)."]}